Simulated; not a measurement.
{"formula": "Pt2SnGe2", "space_group": "C2/m", "property": "orbital make-up of the electronic states", "method": {"name": "r²SCAN, with Löwdin's projections of the states", "program": "our DFT code", "known_error": "In our tests on 61 crystals, our DFT code and VASP agreed within 0.05 eV on a centre and 1 point on a share nine times in ten, but another choice of orbitals often changes a share by 10 to 60% of itself, and typically moves a centre by 0.1 eV, or by 0.3 for an early metal's d and 0.7 for a metal's p."}, "notes": ["Our DFT code projects the states on free atoms' orbitals, made orthogonal by Löwdin's method, and our own script averages over energy, so counts and shares are approximate.", "A shell's centre is the mean energy of the middle 80% of its filled states, over all its element's atoms, and its marks are the means around their 10% and 90% points. Its count includes its share of the bonds, so a formally empty shell has one too.", "Energies are from the Fermi level, and states are counted down to −12 eV, or −17 for Sn 5s, Sn 5p, Ge 4s and Ge 4p. A shell may have gaps between its marks, so its centre is a mean and needn't be a level. Weight in a distant band can pull a mark far out, and the centre too.", "Densities of states are of both spins, and are converged to about 5%, except beside narrow peaks and in dips. Those at the Fermi level are averaged over about 0.1 eV, so beside a steep edge they take in its tail.", "The rest of the states lies in shells that aren't named, such as most elements' outer s, or in no orbital, as between the atoms. Most metals' empty p shells aren't projected on, so their neighbours' counts and shares take in part of that weight.", "These states are calculated without spin–orbit coupling, which would split Pt 5d and Sn 5p."], "values": {"filled_shells": {"Pt 5d": {"electrons_per_atom": 9.0, "centre_eV": -4.11, "lower_mark_eV": -6.3, "upper_mark_eV": -2.4}, "Sn 5s": {"electrons_per_atom": 1.6, "centre_eV": -7.49, "lower_mark_eV": -9.5, "upper_mark_eV": -2.2}, "Sn 5p": {"electrons_per_atom": 2.5, "centre_eV": -3.57, "lower_mark_eV": -7.3, "upper_mark_eV": -0.6}, "Ge 4s": {"electrons_per_atom": 1.4, "centre_eV": -9.08, "lower_mark_eV": -12.0, "upper_mark_eV": -2.7}, "Ge 4p": {"electrons_per_atom": 2.6, "centre_eV": -4.4, "lower_mark_eV": -9.3, "upper_mark_eV": -1.1}}, "states_at_the_fermi_level_per_eV_per_atom": 0.36, "mean_states_per_eV_per_atom_in_ranges_from_the_fermi_level": {"−1.5 to 0 eV": 0.35, "−0.3 to 0 eV": 0.31, "0 to 0.3 eV": 0.39, "0 to 1.5 eV": 0.32}, "shares_at_the_fermi_level_percent": {"Sn 5p": 26, "Pt 5d": 25, "Ge 4p": 24, "Ge 4s": 11, "Sn 5s": 4, "the rest": 9}, "states_at_the_fermi_level_per_eV_per_atom_of_its_element": {"Pt 5d": 0.23, "Sn 5s": 0.079, "Sn 5p": 0.48, "Ge 4s": 0.1, "Ge 4p": 0.22}}, "structure": {"cell": {"a": 8.832, "b": 3.709, "c": 5.953, "beta": 103.44}, "sites": [["Pt", "4i", 0.2563, 0, 0.8128], ["Sn", "2a", 0, 0, 0], ["Ge", "4i", 0.357, 0, 0.4487]], "relaxed_in": "r²SCAN", "starting_structure": "a calculated one from the Alexandria database"}, "ground_state": {"method": "r²SCAN", "program": "our DFT code", "energy_above_hull_meV_per_atom": 59, "magnetic_order": "none"}, "notes_on_the_results": {"notes": ["Within 1.5 eV of the Fermi level the density of states, per eV and atom and averaged over about 0.1 eV, is highest (0.46) at −1.35 eV. Within 1.5 eV of the Fermi level it is lowest (0.21) at +0.90 eV."]}, "run_times": {"this_property": ["Our DFT code, r²SCAN single point with density of states (5 atoms, 600 k-points, 4,332-point k-mesh for the density of states): 27 s on 16 vCPUs (AMD EPYC)."]}}